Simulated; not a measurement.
{"formula": "LaSe2", "space_group": "P2_1/c", "property": "point defect", "of": {"defect": "F on Se's site", "site": ["Se", "4e", 0.4978, 0.6762, 0.384]}, "method": {"name": "HSE06 supercell at one k-point, with the atoms held where r²SCAN+rVV10 left them after a search in PBEsol, and corrected for its size", "program": "VASP 6.6.1, with our DFT code for the band gap and the permittivities, our DFT code for the step to the valence-band top, and pydefect 0.10.1 for the correction", "known_error": "Twenty donors' levels were 0.13 eV from measured ones on average, but the eight deeper than 0.1 eV were 0.3 off and the worst 1.2. Any check of this hybrid's levels against measurement, here or in the notes, used r²SCAN's step from the supercell's highest filled level to the valence-band top. None was repeated with the hybrid's own step, which is used here. That step is calculated in our DFT code, and is taken to be the same in VASP."}, "notes": ["Only the nearest neighbours are listed, so longer bonds may be left out."], "caution": "Some of these results are doubtful; see the notes after them.", "values": {"host_band_gap_eV": 0.68, "stable_charges": [1, -1], "transition_levels": [{"charges": "+1/-1", "above_valence_band_eV": 0.21, "below_conduction_band_eV": 0.47}]}, "structure": {"cell": {"a": 8.585, "b": 4.262, "c": 8.516, "beta": 90.16}, "sites": [["La", "4e", 0.2236, 0.2211, 0.3727], ["Se", "4e", 0.1344, 0.7418, 0.1253], ["Se", "4e", 0.4978, 0.6762, 0.384]], "relaxed_in": "r²SCAN+rVV10", "starting_structure": "a calculated one from the Materials Project"}, "ground_state": {"method": "r²SCAN+rVV10", "program": "our DFT code", "energy_above_hull_meV_per_atom": 0, "magnetic_order": "none"}, "notes_on_the_results": {"notes": ["Charges from +1 to −1 were calculated, in a supercell of 48 atoms whose images lie 12.0 Å apart. There, at one mean-value k-point, away from Γ, VASP relaxed ten defect structures with PBEsol, and then, with r²SCAN+rVV10, the best at each charge that the defect held. A relaxation stops, often at its first step in the second functional, once it is predicted to gain under 4 meV more in the first or 8 meV in the second, and that gain is counted. One that runs out of steps may have up to 50 meV left. The size correction (after Kumagai and Oba) uses a static permittivity of 17 to 41 by axis. Of two sites it is on the one that is lowest at a charge of +1, by 0.33 eV in PBEsol. Its other charges were started only there, and on another site its levels may differ.", "VASP then ran HSE06 on four of the defect's structures and on the perfect cell, with the atoms held. Those are the states that were stable in r²SCAN or might become so, and the hybrid hasn't tested any other charge. The valence-band top is the perfect cell's highest level, moved by HSE06's own step from its k-point to the true top, and the gap of 0.7 eV is HSE06's by our DFT code. The step from the perfect cell's highest filled level to the valence-band top is 0.46 eV, by two HSE06 runs in our DFT code on r²SCAN+rVV10's structures: the perfect supercell at its one k-point, and the crystal's own cell on a k-mesh. Having only one k-point shifts that level, usually downwards through the exact exchange, and counting the step from it cancels that error.", "As the Fermi level rises through the gap, the defect's charge goes from +1 to −1. (+1/−1) lies 0.21 eV above the valence-band top and 0.47 eV below the conduction-band bottom. It takes more than one electron at once (negative U), and there the charge 0 lies 0.20 eV higher by a hydrogen-like estimate.", "Counting from the valence-band top, the study from r²SCAN+rVV10's energies, in the same gap, has (+1/−1) at 0.12 eV.", "At a charge of +1, it has 2 La at 2.32 to 2.45 Å, where Se had 1 Se at 2.48 Å (of which 1 Se is now 3.31 Å away), and lies 0.9 Å off the site. At a charge of −1, it has 2 La at 2.27 to 2.32 Å, where Se had 1 Se at 2.48 Å (of which 1 Se is now 2.99 Å away), and lies 1.2 Å off the site.", "Much of the conduction-band bottom lies on La, whose 4f levels r²SCAN+rVV10 misplaces, so the defect's levels are less sure than usual.", "The remaining notes are on the crystal's structure and ground state.", "In r²SCAN+rVV10, a gap as narrow as this crystal's is often half the real one, or less."]}, "run_times": {"this_property": ["Our DFT code, r²SCAN single point, 2 runs (12 atoms): 10 s (36 k-points) and 18 s (108 k-points) on 4 vCPUs (AMD EPYC).", "Our DFT code, r²SCAN single point with band energies (12 atoms, 72 k-points, bands at 147 k-points): 20 s on 16 vCPUs (AMD EPYC).", "Our DFT code, r²SCAN single point with band energies, 3 runs (12 atoms, 72 k-points): from 13 s (bands at 4 k-points) to 19 s (bands at 31 k-points) on 4 vCPUs (AMD EPYC), summing to 49 s.", "Our DFT code, HSE06 single point with band energies (12 atoms, 72 k-points, bands at 2 k-points): 6.6 min on 16 vCPUs (AMD EPYC).", "Our DFT code, r²SCAN DFPT Γ-point phonons, permittivity and Born charges with their ground state (12 atoms, 72 k-points, 270-point k-mesh for the density and further k-points of its own for the field's response): 4.4 min on 16 vCPUs (AMD EPYC).", "pydefect, finite-size charge corrections, 25 runs: 2 s each on 4 vCPUs, summing to 50 s.", "Our DFT code, HSE06 single point of the perfect supercell for the step to the valence-band top (48 atoms, 1 k-point): 29 s on 16 vCPUs (Intel Xeon).", "Our DFT code, HSE06 single point with band edges for the step to the valence-band top (12 atoms, 54 k-points): 32 s on 16 vCPUs (Intel Xeon).", "Its runs, timed or not, include those on the perfect crystal, and the semilocal search for the defect's structures."]}}